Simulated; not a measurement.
{"formula": "Ba2AgSi3", "space_group": "Fddd", "property": "point defect", "of": {"defect": "Sb on Si's site", "site": ["Si", "16f", 0.125, 0.4653, 0.125]}, "method": {"name": "r²SCAN supercell at one k-point, searched from several starting structures in PBEsol, corrected for its size, and set against HSE06's band edges", "program": "VASP 6.6.1, with our DFT code for the band edges and the permittivity, and pydefect 0.10.1 for the correction", "known_error": "Twenty donors' levels were 0.15 eV from measured ones on average, but the seven deeper than 0.1 eV were 0.4 off and the worst 1.4; formation energies were 0.5 eV off for Schottky and Frenkel pairs, nearly all in halides, and a like calculation of neutral oxygen vacancies was 0.8 eV off; those tests had no host whose gap r²SCAN closes."}, "notes": ["Aligned by the mean electrostatic potential, HSE06's valence-band top lies 0.11 eV below r²SCAN's, and its conduction-band bottom 0.01 eV below r²SCAN's, whose gap is 0.07 eV with the supercell's settings. Unless it is said below, a deep level stays put while those edges move, so its depth changes by that edge's shift.", "Only the nearest neighbours are listed, so longer bonds may be left out.", "The remaining notes are on the crystal's structure and ground state.", "In an intermetallic compound, boride, carbide or silicide of a transition metal, the gap in r²SCAN can be too wide as well as too narrow."], "caution": "Some of these results are doubtful; see the notes after them.", "structure": {"origin_choice": 2, "cell": {"a": 8.615, "b": 14.934, "c": 19.893}, "sites": [["Ba", "16g", 0.125, 0.125, 0.0006], ["Ba", "16g", 0.125, 0.125, 0.5004], ["Ag", "16f", 0.125, 0.292, 0.125], ["Si", "16f", 0.125, 0.4653, 0.125], ["Si", "32h", 0.114, 0.2953, 0.878]], "relaxed_in": "r²SCAN", "starting_structure": "a measured one from the Crystallography Open Database"}, "values": {"host_band_gap_eV": 0.17, "stable_charges": [1, 0], "transition_levels": [{"charges": "+1/0", "above_valence_band_eV": 0.16, "below_conduction_band_eV": 0.01, "kind": "shallow donor"}], "formation_energy_with_fermi_level_at_valence_band_top_eV": {"+1": 0.62, "0": 0.77}, "formation_energy_with_fermi_level_in_mid_gap_eV": 0.7, "growth_for_these_energies": {"favours_the_defect": "most", "chemical_potentials_from_elements_at_0_K_eV": {"Sb": -1.14, "Si": 0.0}, "in_equilibrium_with": ["elemental Si", "solid Ba₅Sb₄ from the Materials Project", "solid BaAgSb from the Materials Project"]}}, "ground_state": {"method": "r²SCAN", "program": "our DFT code", "energy_above_hull_meV_per_atom": 0, "magnetic_order": "none"}, "notes_on_the_results": {"notes": ["Charges from +1 to −1 were calculated, in a supercell of 72 atoms whose images lie 12.4 Å apart. There, at one mean-value k-point, away from Γ, VASP relaxed eleven defect structures with PBEsol, and then, with r²SCAN, the best at each charge that the defect held. A relaxation stops, often at its first step in the second functional, once it is predicted to gain under 4 meV more in the first or 8 meV in the second, and that gain is counted. One that runs out of steps may have up to 50 meV left. The size correction (after Kumagai and Oba) uses a static permittivity of 27 to 41 by axis, from our DFT code's perturbation theory with r²SCAN. That functional gives this crystal a direct gap of only 0.11 eV, so the permittivity is a rough one, from a coarse k-mesh that avoids the points of high symmetry. Of two sites it is on the one that is lowest at a charge of +1, by 0.03 eV in PBEsol. Its other charges were started only there, and on another site its levels may differ.", "The level (+1/0) is shallow: no deeper state of its electron was found by a search that began in PBEsol, and a hydrogen-like model with a calculated band mass of 0.79 free-electron masses binds it by roughly 0.011 eV.", "At a charge of +1, it has 2 Si at 2.61 Å and 1 Ag at 2.78 Å, where Si had 2 Si at 2.38 Å and 1 Ag at 2.59 Å.", "At a charge of −1 the extra electrons spread widely from each of the search's usual starting structures that settled in PBEsol, whose conduction band lies too low. So four distorted starting structures were relaxed again at a k-point where that band lies 0.13 eV higher. None gave a settled structure with those electrons localised in the gap. A DX centre isn't ruled out.", "The remaining notes are on the crystal's structure and ground state.", "Learned potentials relaxed some other structures of this formula and put them higher, and DFT didn't calculate them, so one may still be lower."]}, "run_times": {"this_property": ["Our DFT code, r²SCAN single point (24 atoms, 3×3×3 k-mesh): 19 s on 4 vCPUs (AMD EPYC).", "Our DFT code, HSE06 single point with band energies, 3 runs (24 atoms, 45 k-points): from 5.8 min (bands at 2 k-points) to 7.0 min (bands at 4 k-points) on 32 vCPUs (AMD EPYC), summing to 19 min.", "Our DFT code, r²SCAN single point with band energies (24 atoms, 45 k-points, bands at 4 k-points): 13 s on 16 vCPUs (AMD EPYC).", "Our DFT code, r²SCAN DFPT permittivity and Born charges with their ground state (24 atoms, 3×3×3 k-mesh): 11 min on 16 vCPUs (AMD EPYC).", "Our DFT code, r²SCAN DFPT Γ-point phonons with their ground state (24 atoms, 3×3×3 k-mesh): 77 min on 16 vCPUs (AMD EPYC).", "pydefect, finite-size charge corrections, 10 runs: 2 to 3 s each on 4 vCPUs (Intel Xeon), summing to 29 s.", "Its runs, timed or not, include those on the perfect crystal, and any on an element, but not those behind its hull of competing phases."]}}